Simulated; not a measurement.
{"formula": "YbP2N4", "space_group": "Cc", "property": "band gap", "method": {"name": "HSE06, without phonons or spin–orbit coupling, but for the values that name the coupling", "program": "dft", "known_error": "In our tests on two compounds of divalent ytterbium, HSE06's gap without spin–orbit coupling was 0.3 and 0.85 eV narrower than the measured one."}, "notes": ["HSE06's band edges were sought on its k-mesh, at points where the ground state's bands lie at or near their edges, and where its own levels pointed to a narrower gap. So a place that symmetry doesn't fix is usually taken from those bands, and is only rough.", "The change that spin–orbit coupling makes to the gap is from HSE06 made self-consistent with it.", "HSE06 puts ytterbium's filled 4f levels too high, so a gap that starts from them is too narrow, and far too narrow with the coupling.", "Coordinates of k are in the reciprocal axes of the conventional cell.", "The remaining notes are on the crystal's structure and ground state.", "r²SCAN binds trivalent Yb too weakly, by about 0.6 eV for each Yb atom beyond its usual error, and divalent YbCl₂ by 0.4, in our tests against measurement.", "r²SCAN puts ytterbium's filled 4f states too high, so the real gap may be much wider than r²SCAN's."], "structure": {"cell": {"a": 6.844, "b": 11.388, "c": 5.325, "beta": 128.93}, "sites": [["Yb", "4a", 0, 0.1287, 0], ["P", "4a", 0.0138, 0.4779, 0.121], ["P", "4a", 0.3074, 0.186, 0.7774], ["N", "4a", 0.0237, 0.2346, 0.581], ["N", "4a", 0.1883, 0.4924, 0.0103], ["N", "4a", 0.2694, 0.0609, 0.896], ["N", "4a", 0.4004, 0.1587, 0.5579]], "relaxed_in": "r²SCAN", "starting_structure": "a guess, made by putting other elements into another crystal's structure, and relaxing or resizing it with learned potentials"}, "values": {"band_gap_eV": 2.93, "gap_type": "indirect, but nearly direct", "valence_top_at": "near k = (0.47, 1, −0.12)", "conduction_bottom_at": "near k = (0, 0.11, 0)", "least_direct_gap_eV": 2.96, "least_direct_gap_at": "near k = (0, 0.11, 0)", "band_gap_with_spin_orbit_eV": 2.34, "least_direct_gap_with_spin_orbit_eV": 2.35}, "ground_state": {"method": "r²SCAN", "program": "dft", "energy_above_hull_meV_per_atom": 0, "band_gap_eV": 0.92, "band_gap_with_spin_orbit_eV": 0.49, "magnetic_order": "none"}, "run_times": {"this_property": ["HSE06 single point with band energies, 2 runs (14 atoms): 43 s (36 k-points, bands at 4 k-points) and 3.5 min (90 k-points, bands at 7 k-points) on 16 vCPUs (Intel Xeon).", "HSE06+SOC single point with band energies (14 atoms, 36 k-points, bands at 4 k-points): 7.4 min on 16 vCPUs (Intel Xeon).", "Together these used 3.1 vCPU-hours."]}}